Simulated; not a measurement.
{"formula": "Ba3Nb2O8", "space_group": "R-3m", "property": "vacancy", "of": {"defect": "O vacancy", "site": ["O", "6c", 0, 0, 0.3196], "charge": 0}, "method": {"name": "r²SCAN supercell, relaxed in a fixed cell", "program": "dft", "known_error": "In 25 pure metals the vacancy's energy was 0.3 eV from the measured one on average and up to 1.1 eV off, and O's in twelve oxides 0.8 eV and up to 1.9; no alloy or metallic compound was checked, and of magnetic compounds only two oxides, whose O vacancies were 0.3 and 0.9 eV too high."}, "notes": ["It is in a supercell of 65 atoms that repeats every 10.0 Å.", "In the compound the chemical potential of O is at most its element's, and wherever it is lower, the vacancy costs less by as much.", "Only the neutral defect was calculated, though in a crystal with a gap a charged one may cost less.", "An element's sites are numbered in the order in which the structure lists them.", "The remaining notes are on the crystal's structure and ground state.", "In a wide-gap oxide of Ti, V, Nb, Ta, Mo or W, the gap in r²SCAN is typically 0 to 15% below the measured edge of absorption, by our tests."], "values": {"formation_energy_with_its_atom_put_in_its_element_eV": 5.76, "the_same_with_no_atom_moved_eV": 6.1, "element_as": "O₂ molecules", "change_of_net_moment_muB": 0.0}, "structure": {"cell": {"a": 6.06, "c": 21.367}, "sites": [["Ba", "3a", 0, 0, 0], ["Ba", "6c", 0, 0, 0.1993], ["Nb", "6c", 0, 0, 0.4055], ["O", "6c", 0, 0, 0.3196], ["O", "18h", 0.1663, 0.8337, 0.5655]], "relaxed_in": "r²SCAN", "starting_structure": "a measured one from the Crystallography Open Database"}, "ground_state": {"method": "r²SCAN", "program": "dft", "energy_above_hull_meV_per_atom": 24, "magnetic_order": "none"}, "notes_on_the_results": {"notes": ["Of the sites that DFT relaxed, the cheapest is O1.", "Relaxing moves the nearest atom, Nb, by 0.06 Å outwards. The distances that shorten by 0.4 Å or more, to under 3.6 Å, are 3 Ba–O from 3.51 to 2.98 Å.", "The crystal's gap in r²SCAN is 5.27 eV, and the vacancy leaves 2.0 electrons in it, about 3.0 eV above the valence band. Its empty levels lie down to about 0.2 eV under the conduction band.", "The vacancy is set against the supercell relaxed without it, which lies 0.03 eV under the undistorted crystal. A learned potential (PET-OMat) finds the crystal itself ready to distort, as DFT does, so DFT started from the undistorted crystal. Other minima weren't looked for, and one may be lower. Also relaxed: O2, 0.09 eV higher (its largest move is O's 0.86 Å, its shortest new contact is Ba–O at 2.73 Å and its highest filled level lies about 2.7 eV above the valence band)."]}, "run_times": {"this_property": ["The learned potential PET-OMat, relaxations of a supercell with a vacancy (64 atoms, 2 defect positions): 2.2 min on 16 vCPUs (AMD EPYC).", "r²SCAN relaxation in a fixed cell, 3 runs (8 k-points): from 37 s (64 atoms, 7 steps) to 48 s (64 atoms, 9 steps) on 16 vCPUs (AMD EPYC), summing to 2.1 min.", "r²SCAN single point, 8 runs: from 18 s (64 atoms, 8 k-points) to 55 s (64 atoms, 8 k-points, spin-polarised) on 16 vCPUs (AMD EPYC), summing to 5.0 min.", "r²SCAN single point, 2 runs (13 atoms): 10 s (90 k-points) and 10 s (40 k-points) on 4 vCPUs.", "Together these used 2.5 vCPU-hours.", "Its runs, timed or not, include those on the perfect crystal, but not any shared ones behind its element's energy."]}}